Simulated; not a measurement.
{"formula": "SnSe", "space_group": "Pnma", "property": "spontaneous polarisation and its reversal", "method": {"name": "the symmetry of the structure as r²SCAN+rVV10 relaxed it, within 0.03 Å", "program": "dft", "known_error": "A shallow polar well can be lost in this method, as that of SbSI, a real ferroelectric, was in our tests."}, "notes": ["The values leave out spin–orbit coupling."], "caution": "The crystal's structure or ground state is in some doubt; see the notes after the results.", "values": {"spontaneous_polarisation_μC_per_cm2": 0}, "structure": {"cell": {"a": 11.528, "b": 4.121, "c": 4.577}, "sites": [["Sn", "4c", 0.1179, 0.25, 0.1162], ["Se", "4c", 0.3536, 0.25, 0.0145]], "relaxed_in": "r²SCAN+rVV10", "starting_structure": "a calculated one from the Open Quantum Materials Database"}, "ground_state": {"method": "r²SCAN+rVV10", "program": "dft", "energy_above_hull_meV_per_atom": 0, "magnetic_order": "none"}, "notes_on_the_results": {"notes": ["The polar starting structure relaxes into one that isn't polar, and so has nothing to reverse.", "The remaining notes are on the crystal's structure and ground state.", "The crystal's relaxation began in space group Pmc2_1 with 8 atoms in the primitive cell, and ended within 0.03 Å of the higher symmetry of space group Pnma.", "At its size, the gap in r²SCAN+rVV10 is typically 20 to 40% too narrow, by our tests, and can be under half the real one."]}}